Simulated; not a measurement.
{"step": "Al(CH3)Cl* → AlCl* + CH3*", "face": "CoAl(110)", "about": "Part of a network of reactions for the thermal atomic layer deposition of CoAl on itself. The slab was cut from the crystal at rev-vdW-DF2's lattice (a = 2.839 Å), and is 6.2 Å thick, with its lowest 50% of atoms held and Al and Co outermost. It's the face that NiAl and RhAl have lowest in rev-vdW-DF2, and its surface energy is 5% above that of CoAl's own lowest, (210), at the middle of the film's range of chemical potentials. In rev-vdW-DF2's tests of this slab with Cl, CO and an adatom, a finer k-mesh than the energies' moved an energy of adsorption by up to 0.02 eV (0.8%), a wider cell (where the site was the same) by 0.006 eV (0.3%), and more held layers by 0.04 eV (1.9%), where the percentages are of those energies' mean size. The clean slab has no moment in rev-vdW-DF2, but r²SCAN+rVV10 has a magnetic state that is 41 meV an atom lower, which isn't used.", "method": "Plane-wave PAW DFT in our DFT code. rev-vdW-DF2 made the structures and vibrations, from starts that learned potentials proposed, and r²SCAN+rVV10, optB88-vdW and RPBE are single points on those structures. optB88-vdW is close kin to rev-vdW-DF2, so their agreement shows little, and RPBE has no dispersion, so it binds large fragments too weakly. A star marks what is adsorbed. Each fragment is alone in its cell on a clean face, where a film that grows is crowded and rough. Energies are electronic, with no zero-point energy unless they say so. The slab is Al32Co32, with its lowest 32 atoms held, in a cell of 0.91 nm² by 22.5 Å, with a dipole correction. Its k-mesh is 2×2 shifted for structures and 3×3 shifted for energies, which are extrapolated from a Gaussian smearing of 0.2 eV. Each energy had a search for lower electronic states. rev-vdW-DF2's also tested for a magnet, and the other methods have spin only where it found one. Wavenumbers are with the slab held still, so by the reduced mass the stretch of a bond to one of its atoms is too low, by up to about half where that atom is much the lighter. Reactants and products are each at their lowest found, and apart, from runs that aren't among those timed here. Atoms count as bonded within 1.22 times the sum of their covalent radii plus 0.1 Å, and hollows of different stacking aren't told apart.", "search": "The learned potential PET-MAD began 18 scans and 40 guesses with the bonds half made, and refined the lowest, which it also tried at 24 other places. Another learned potential climbed from 32 copies of the lowest tops. DFT tried 3 of the lowest paths, and a lower one may exist. Moves between sites and conformers are taken to be faster than the step. One calculator jumped between all these structures, which is the likely cause of any warning on its trajectory's energy.", "known_errors": ["Against 15 barriers of small molecules on Ru, Rh, Ir and NiAl, derived from measurements (three are those of functionals that match molecular beams, one of them RPBE), the mean absolute error was 0.41 eV (46% of the mean size) in rev-vdW-DF2, 0.50 (55%) in r²SCAN+rVV10, 0.35 (39%) in optB88-vdW and 0.16 (18%) in RPBE. On average rev-vdW-DF2 put the 7 from the gas 0.56 eV (77%) too low, the 5 splittings on the surface 0.29 eV (31%) too low and the 3 recombinations 0.28 eV (22%) too high. In rev-vdW-DF2, 29 differences between them of over 0.2 eV (0.87 on average) were 58% off, and 86% had the right sign. So rev-vdW-DF2 missed our pass mark (0.2 eV and 25%, with differences under 50% off and 85% right in sign). RPBE met it. Trends between faces are barely tested. No measured case had a halogen, a precursor or a large ligand, or was on Mo or a silicide.", "In all 26 whole reactions that were checked against tabulated enthalpies (of metal halides, carbonyls and RuO₄), all four methods put the way from the gaseous precursor to the film too far uphill, by a mean 1.6 to 1.9 eV a molecule (47% to 57% of the mean size). Their spread doesn't show this error, and how it's shared among the steps is unknown.", "A random 162 steps were searched again on PET-MAD alone, about three times as hard and from another seed. In rev-vdW-DF2 its top was over 0.1 eV lower (about 14% of a typical barrier) in 24, and that much higher in 11. Only 10 of the lower ones were converged saddles that lead to the products, and those were at most 0.5 eV lower.", "As a test of the program alone, VASP made r²SCAN+rVV10 single points on the same structures for 1099 steps of smaller fragments without spin. Its barriers differed from our DFT code's by a mean 0.004 eV (0.6% of their mean size), and by at most 0.03."], "outcome": "The top is a saddle that was converged on DFT's forces, with a negative curvature along its mode. DFT relaxations from its two sides gave the structures before and after it. Those could stop at 0.05 eV/Å, so either may be a shelf and no true minimum.", "top_above_the_reactants_eV": {"rev-vdW-DF2": 0.31, "r²SCAN+rVV10": 0.29, "optB88-vdW": 0.36, "RPBE": 0.37, "range": "0.08 eV, 24% of their mean size (0.07 eV without RPBE)"}, "reaction_energy_eV": {"rev-vdW-DF2": -0.28, "r²SCAN+rVV10": -0.37, "optB88-vdW": -0.17, "RPBE": -0.16, "range": "0.21 eV, 86% of their mean size (0.20 eV without RPBE)", "signs": "agree"}, "rates": {"about": "By transition-state theory, at kT/h over the highest in free energy of the top and the two sides, with no tunnelling, diffusion or count of equivalent paths. Where two fragments meet, a constant is per site, and is to be multiplied by both coverages. The adsorbate's atoms vibrate harmonically on a rigid slab, with imaginary modes and those under 50 cm⁻¹ raised to that, which understates the entropy of what is loosely bound.", "°C": [200, 300, 400], "forward": {"rev-vdW-DF2_zero_point_change_to_the_top_eV": -0.01, "rev-vdW-DF2_prefactor_over_the_top_at_300_°C_per_s": "2.7e+11", "log10_rate_constant_per_s": {"rev-vdW-DF2": [8.3, 8.8, 9.2], "r²SCAN+rVV10": [8.5, 9.0, 9.3], "optB88-vdW": [7.7, 8.4, 8.8], "RPBE": [7.6, 8.3, 8.7], "range": [0.9, 0.7, 0.6], "range_without_RPBE": [0.8, 0.6, 0.5]}}, "backward": {"rev-vdW-DF2_zero_point_change_to_the_top_eV": 0.03, "rev-vdW-DF2_prefactor_over_the_top_at_300_°C_per_s": "3.3e+12", "log10_rate_constant_per_s": {"rev-vdW-DF2": [6.0, 7.2, 8.0], "r²SCAN+rVV10": [5.2, 6.5, 7.4], "optB88-vdW": [6.6, 7.7, 8.4], "RPBE": [6.7, 7.7, 8.4], "range": [1.5, 1.2, 1.0], "range_without_RPBE": [1.4, 1.2, 1.0]}}}, "in_rev-vdW-DF2": {"apart": {"Al(CH3)Cl*": "Al to 2 Al and 1 Co; Cl to 1 Co", "AlCl*": "Al to 2 Al and 2 Co", "CH3*": "C to 1 Al and 2 Co"}, "along_the_path": {"before": {"eV_against_the_top_on_the_structures_mesh": 0.0, "parting_Al1–C2_Å": 2.15, "bonded": "Al to 2 Al and 2 Co; C to 1 Co"}, "top": {"eV_against_the_top_on_the_structures_mesh": 0.0, "parting_Al1–C2_Å": 2.29, "bonded": "Al to 2 Al and 2 Co; C to 1 Co"}, "after": {"eV_against_the_top_on_the_structures_mesh": -0.39, "parting_Al1–C2_Å": 3.06, "bonded": "Al to 2 Al and 2 Co; C to 2 Co; H to 1 Co"}}, "at_the_top": {"bonds_to_the_slab_Å": {"Al1–Co(s)": [2.3, 2.39], "Al1–Al(s)": [2.79, 2.79], "C2–Co(s)": [2.14]}, "own_bonds_Å": {"Al1–C2": 2.29, "C2–H3": 1.11, "C2–H4": 1.11, "C2–H5": 1.11, "Al1–Cl6": 2.11}, "bader_charge_e": 0.48, "bader_charges_e": {"Al1": 1.75, "C2": -0.52, "H3": 0.02, "H4": 0.02, "H5": 0.02, "Cl6": -0.8}, "work_function_eV": {"clean": 5.0, "with_it": 5.16}, "d_band_centre_of_the_bonded_atoms_when_clean_eV": -0.72, "largest_move_of_a_slab_atom_Å": 0.25, "wavenumbers_cm-1": "38i 35 106 145 169 182 213 228 362 545 576 706 1207 1378 1398 2823 2892 2948", "structure_Å": "Al1 0.00 0.00 1.78; C2 -1.32 -1.85 2.09; H3 -1.95 -2.75 1.99; H4 -0.48 -2.21 2.72; H5 -1.93 -1.17 2.71; Cl6 0.31 0.44 3.82; Al(s) -1.79 1.06 -0.09; Al(s) 1.60 -1.33 -0.09; Co(s) 0.71 1.00 -0.17; Co(s) -0.95 -1.34 0.04"}}, "run_times": ["a search for a fragment's poses with the learned potential PET-MAD (70 atoms): 435 s on 16 vCPUs (AMD EPYC).", "a search for a step's saddles with the learned potential PET-MAD (70 atoms): 1,266 s on 16 vCPUs (AMD EPYC).", "rev-vdW-DF2 search for a saddle and its ends in our DFT code, with the learned potential PET-MAD choosing the steps, 2 runs (70 atoms): 206 to 971 s each on 16 vCPUs (AMD EPYC).", "rev-vdW-DF2 relaxation of a slab in our DFT code (64 atoms): 17 s on 16 vCPUs (AMD EPYC).", "rev-vdW-DF2 single point on a slab in our DFT code, with a search for lower electronic states, 3 runs (64 to 70 atoms): 11 to 401 s each on 16 vCPUs (AMD EPYC).", "r²SCAN+rVV10 single point on a slab in our DFT code, with a search for lower electronic states, 2 runs (64 to 70 atoms): 62 to 100 s each on 16 vCPUs (AMD EPYC).", "optB88-vdW single point on a slab in our DFT code, with a search for lower electronic states, 2 runs (64 to 70 atoms): 23 to 44 s each on 16 vCPUs (AMD EPYC).", "RPBE single point on a slab in our DFT code, with a search for lower electronic states, 2 runs (64 to 70 atoms): 15 to 36 s each on 16 vCPUs (AMD EPYC, Intel Xeon).", "searches for saddles and their ends with a learned potential, and not DFT (70 atoms): 21 s on one shared H100.", "rev-vdW-DF2 force constants of an adsorbate by finite differences in our DFT code (70 atoms): 406 s on 16 vCPUs (AMD EPYC)."]}